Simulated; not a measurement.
{"formula": "Au", "space_group": "P6_3/mmc", "property": "electric field gradients and quadrupole couplings", "method": {"name": "r²SCAN", "program": "dft", "known_error": "In our tests on 74 crystals, 83 quadrupole couplings of various elements lay typically 10% from the measured ones, and within 25% four times in five, though small ones can be far off."}, "notes": ["Spin–orbit coupling is left out, which can move the gradients at and beside Au. In our tests it moved some heavy elements' by next to nothing, and Bi's in Bi₂Se₃ by over half."], "caution": "Some of these results are doubtful; see the notes after them.", "values": {"sites": null}, "structure": {"cell": {"a": 2.894, "c": 9.681}, "sites": [["Au", "2a", 0, 0, 0], ["Au", "2c", "1/3", "2/3", 0.25]], "relaxed_in": "r²SCAN", "starting_structure": "a calculated one from the Open Quantum Materials Database"}, "ground_state": {"method": "r²SCAN", "program": "dft", "energy_above_hull_meV_per_atom": 0, "magnetic_order": "none"}, "notes_on_the_results": {"notes": ["The gradients are for atoms at rest. Vzz is the tensor's principal value of largest size, in 10²¹ V/m², and η its asymmetry. C_Q is the size of eQVzz/h, for ¹⁹⁷Au, which has spin 3/2 and Q = +547 mb (Stone, IAEA, INDC(NDS)-0833, 2021). A site's number counts its element's sites in the structure's order. None is given as a value, since a gradient at Au didn't settle.", "The gradient at Au1 didn't settle, since its Vzz of about +1.26 changes by 0.32 on a coarser mesh of k-points.", "The gradient at Au2 didn't settle, since its Vzz of about +1.75 changes by 0.51 on a coarser mesh of k-points."]}, "run_times": {"this_property": ["r²SCAN single point with electric field gradients (4 atoms, 18,252 k-points, 800 eV cutoff): 22 s on 16 vCPUs (AMD EPYC).", "r²SCAN single point with electric field gradients (4 atoms, 7,056 k-points, 800 eV cutoff): 33 s on 4 vCPUs (AMD EPYC).", "Together these used 8.1 vCPU-minutes."]}}